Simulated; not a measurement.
{"series": "CHCHC* → CCHC* + H* on Rh(111)", "what_changes": "the layer that covers the face", "about": "These values are gathered from the members' own records, and the series may have further members that aren't given here. A pair of members is compared in the methods that have both. The methods disagree on it if two put it in opposite orders, each by more than any stated margin, and it's otherwise too close to tell if one is within that margin. Signs are counted likewise. A percentage is null where the mean size is within the margin. Agreement between methods doesn't show that they're right.", "quantities": [{"quantity": "the top above the reactants, in eV", "methods_and_checks": ["Plane-wave PAW DFT. rev-vdW-DF2 made the structures and vibrations, from starts that learned potentials proposed, and r²SCAN+rVV10, optB88-vdW and RPBE are single points on those structures. optB88-vdW is close kin to rev-vdW-DF2, so their agreement shows little. RPBE has no dispersion, so it binds large fragments too weakly, to the slab and to each other. A star marks what is adsorbed. Energies are electronic, with no zero-point energy unless they say so. PET-MAD ran with D3 dispersion. A covered cell keeps its whole layer, and no barrier to getting through that is counted. Against 15 barriers of small molecules on Ru, Rh, Ir and NiAl, derived from measurements (three are those of functionals that match molecular beams, one of them RPBE), the mean absolute error was 0.41 eV (46% of the mean size) in rev-vdW-DF2, 0.50 (55%) in r²SCAN+rVV10, 0.35 (39%) in optB88-vdW and 0.16 (18%) in RPBE. On average rev-vdW-DF2 put the 7 from the gas 0.56 eV (77%) too low, the 5 splittings on the surface 0.29 eV (31%) too low and the 3 recombinations 0.28 eV (22%) too high. In rev-vdW-DF2, 29 differences between them of over 0.2 eV (0.87 on average) were 58% off, and 86% had the right sign. So rev-vdW-DF2 missed our pass mark (0.2 eV and 25%, with differences under 50% off and 85% right in sign). RPBE met it. Trends between faces are barely tested. No measured case had a halogen, a precursor or a large ligand, or was on Mo or a silicide. That check is of clean faces. Among spectators only two values were checked, water's binding among O on Ru and CO's barrier to burning among O on Rh (with 0.44 of a layer, against the measured 0.5), and the mean absolute error was 0.18 eV (20% of the mean size) in rev-vdW-DF2, 0.33 (37%) in r²SCAN+rVV10, 0.18 (21%) in optB88-vdW and 0.27 (30%) in RPBE. These are too few for a pass."], "members": [{"member": "none", "rev-vdW-DF2": 0.75, "r²SCAN+rVV10": 0.75, "optB88-vdW": 0.84, "RPBE": 0.81}, {"member": "CN*, 2 in the cell, or 2.0 a nm²", "rev-vdW-DF2": 0.82, "r²SCAN+rVV10": 0.84, "optB88-vdW": 0.9, "RPBE": 0.86}, {"member": "C*, 4 in the cell, or 4.0 a nm²", "note": "Its own record lists doubts. ", "rev-vdW-DF2": 0.76, "r²SCAN+rVV10": 0.77, "optB88-vdW": 0.84, "RPBE": 0.8}, {"member": "CH3C*, 4 in the cell, or 4.0 a nm²", "rev-vdW-DF2": 0.68, "r²SCAN+rVV10": 0.68, "optB88-vdW": 0.76}, {"member": "I*, 4 in the cell, or 4.0 a nm²", "rev-vdW-DF2": 0.82, "r²SCAN+rVV10": 0.82, "optB88-vdW": 0.92, "RPBE": 0.88}, {"member": "N*, 4 in the cell, or 4.0 a nm²", "note": "Its own record lists doubts. ", "rev-vdW-DF2": 0.9, "r²SCAN+rVV10": 0.92, "optB88-vdW": 0.97, "RPBE": 0.96}, {"member": "O*, 8 in the cell, or 7.9 a nm²", "note": "Its own record lists doubts. ", "rev-vdW-DF2": 1.02, "r²SCAN+rVV10": 1.01, "optB88-vdW": 1.1, "RPBE": 1.03}]}]}